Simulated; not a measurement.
{"formula": "KNa5Se3", "space_group": "Cmcm", "property": "relaxed structure and formation energy", "method": {"name": "r²SCAN+rVV10", "program": "dft"}, "notes": ["A learned potential took the relaxation's first steps, and DFT finished it. No distortion of lower symmetry was looked for, except any that an order of spins or orbitals brings, so the crystal may be unstable against one.", "The hull is built from a list of measured and predicted phases of these elements, in the same method. Most of those were relaxed by a learned potential and then loosely by DFT, which in a few left the potential's cell as it was.", "A label such as Na1 counts that element's sites, in the structure's order.", "The formation energy is relative to bcc K, bcc Na and trigonal Se.", "Our list of phases has no other structure of this formula, so none was compared.", "The gap in r²SCAN+rVV10 is typically 20 to 30% too narrow, by our tests."], "values": {"formation_energy_eV_per_atom": -1.218, "energy_above_hull_meV_per_atom": 56, "cohesive_energy_eV_per_atom": 2.85, "band_gap_eV": 2.49, "gap_is_direct": false, "least_direct_gap_eV": 2.51, "density_g_per_cm3": 2.71, "volume_Å3_per_atom": 26.62, "magnetic_order": "none", "dimensions_of_bonding": 3, "is_polar": false, "nearest_neighbours_Å": {"Na–Se": 2.82, "Na–Na": 2.91, "K–Se": 3.46}, "neighbours": {"K": "5 Se (4 at 3.46 and 1 at 3.48 Å) and 6 Na (2 at 3.91 and 4 at 3.98 Å)", "Na1": "6 Na (4 at 3.03 and 2 at 3.20 Å), 6 Se (4 at 3.15 and 2 at 3.49 Å) and 2 K at 3.91 Å [NaSe₆ octahedron, uneven bonds, angles 84 to 96°]", "Na2": "4 Se (1 at 2.84, 1 at 2.95 and 2 at 3.04 Å) and 1 Na at 3.20 Å [NaSe₄ tetrahedron, angles 101 to 131°]", "Na3": "4 Se (3 at 2.82 and 1 at 2.88 Å) and 3 Na (1 at 2.91 and 2 at 3.03 Å) [NaSe₄ tetrahedron, angles 95 to 113°]", "Se1": "8 Na (4 at 2.82, 2 at 2.95 and 2 at 3.49 Å) and 1 K at 3.48 Å", "Se2": "7 Na at 2.82 to 3.15 Å and 2 K at 3.46 Å"}, "lowest_mixture_of_other_formulas": [{"formula": "Na2Se", "space_group": "Fm-3m", "share_of_atoms": 0.667, "formation_energy_eV_per_atom": -1.253, "structure_is_from": "the Materials Project"}, {"formula": "KNaSe", "space_group": "Pnma", "share_of_atoms": 0.333, "formation_energy_eV_per_atom": -1.317, "structure_is_from": "the Materials Project"}], "energy_above_that_mixture_meV_per_atom": 56}, "structure": {"cell": {"a": 4.68, "b": 15.774, "c": 12.983}, "sites": [["K", "4c", 0, 0.1386, 0.25], ["Na", "4a", 0, 0, 0], ["Na", "8f", 0, 0.1948, 0.5684], ["Na", "8f", 0, 0.4563, 0.1381], ["Se", "4c", 0, 0.918, 0.25], ["Se", "8f", 0, 0.3743, 0.5547]], "relaxed_in": "r²SCAN+rVV10", "before_relaxation": {"source": "a calculated one from the Alexandria database", "space_group": "Cmcm", "cell": {"a": 4.74, "b": 16.03, "c": 13.252}, "sites": [["K", "4c", 0, 0.1353, 0.25], ["Na", "4a", 0, 0, 0], ["Na", "8f", 0, 0.1951, 0.5693], ["Na", "8f", 0, 0.4556, 0.138], ["Se", "4c", 0, 0.9176, 0.25], ["Se", "8f", 0, 0.3745, 0.554]]}}, "notes_on_the_results": {"notes": ["Through its 6 Se, Na1 shares faces with 6 Na, edges with 2 Na, and corners with 16 Na (Na–Se–Na 114 to 165°). Through its 4 Se, Na2 shares a face with 1 Na, edges with 4 Na, and corners with 14 Na (Na–Se–Na 101 to 165°). Through its 4 Se, Na3 shares faces with 2 Na, edges with 4 Na, and corners with 12 Na (Na–Se–Na 112 to 155°). That count leaves out K.", "The relaxed crystal is itself among the listed phases, one from Alexandria.", "No moments survive from a start with parallel spins.", "The band gap is indirect, from the zone-boundary point k = (0, 1, 0) to Γ. The least direct gap lies at Γ. Here k is in the reciprocal axes of the conventional cell."], "on_the_method": {"known_error": "On compounds with a large volume per atom in our tests, it missed measured formation enthalpies by 0.06 eV per atom and volumes by 1.7% on average. Its competing phases and elements may have used any of our builds. Put on one zero, their energies agreed within 0.13 meV per atom in nine of ten, but about one magnetic run in fifty ended in another state."}}, "run_times": {"relaxation_and_ground_state": ["The learned potential PET-MAD, first guess at the structure, which DFT may not use (18 atoms): 11 s on 4 vCPUs (AMD EPYC).", "r²SCAN+rVV10 single point (18 atoms, 24 k-points, spin-polarised): 43 s on 4 vCPUs (Intel Xeon).", "r²SCAN+rVV10 single point (18 atoms, 96 k-points): 15 s on 16 vCPUs (Intel Xeon).", "r²SCAN+rVV10 relaxation (18 atoms, 24 k-points, 4 steps): 6 s on 16 vCPUs (AMD EPYC).", "r²SCAN+rVV10 single point with band energies, 2 runs (18 atoms, 24 k-points): 13 s (bands at 16 k-points) and 24 s (bands at 44 k-points) on 16 vCPUs (Intel Xeon).", "r²SCAN+rVV10 single point with band energies (18 atoms, 24 k-points, bands at 7 k-points): 26 s on 4 vCPUs (Intel Xeon).", "Together these used 21 vCPU-minutes."]}}